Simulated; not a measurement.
{"formula": "Sr2BiAlS5", "space_group": "Cmc2_1", "property": "Bader charges", "method": {"name": "r²SCAN, with Bader's analysis of the density", "program": "our DFT code", "known_error": "In our tests on over 100 crystals, our DFT code's and VASP's mean charges of an element differed by 0.01 e in the median, and by about 0.3 e at most, in perchlorates, where our DFT code's match a calculation with all the electrons."}, "notes": ["Sites are numbered by element in the order of the structure's list, and are given only where an element's atoms differ by 0.05 e or more.", "A Bader charge is not an oxidation state: in a salt it's usually smaller, and in an alloy it also counts how the atoms share the space.", "Our own script averages the atoms' charges, and gives any maximum of the density on a bond between two like atoms of a non-metal or metalloid to those atoms.", "The values leave out spin–orbit coupling.", "The remaining notes are on the crystal's structure and ground state.", "Without spin–orbit coupling, the gap in r²SCAN of a compound of Pb, Bi or Po can be far wider than the real one, as it is in PbTe and Bi₂Te₃.", "With spin–orbit coupling a gap in r²SCAN is usually too narrow, so it needn't be nearer the real one than the gap without."], "structure": {"cell": {"a": 3.971, "b": 17.741, "c": 12.581}, "sites": [["Sr", "4a", 0, 0.1115, 0], ["Sr", "4a", 0, 0.1262, 0.3504], ["Bi", "4a", 0, 0.2032, 0.646], ["Al", "4a", 0, 0.4505, 0.263], ["S", "4a", 0, 0.0245, 0.6716], ["S", "4a", 0, 0.2867, 0.9951], ["S", "4a", 0, 0.3271, 0.31], ["S", "4a", 0, 0.3484, 0.6729], ["S", "4a", 0, 0.4919, 0.9184]], "relaxed_in": "r²SCAN", "starting_structure": "a calculated one from the Alexandria database"}, "values": {"mean_charges_e": {"Sr": 1.56, "Bi": 1.35, "Al": 2.33, "S": -1.36}, "charges_of_unlike_sites_e": {"S1": -1.52, "S2": -1.14, "S3": -1.36, "S4": -1.23, "S5": -1.54}, "mean_basin_volumes_Å3": {"Sr": 18.9, "Bi": 22.2, "Al": 5.4, "S": 31.3}}, "ground_state": {"method": "r²SCAN", "program": "our DFT code", "energy_above_hull_meV_per_atom": 12, "magnetic_order": "none"}, "run_times": {"this_property": ["Our DFT code, r²SCAN single point with Bader charges (18 atoms, 120 k-points): 19 s on 16 vCPUs (AMD EPYC)."]}}